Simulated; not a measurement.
{"series": "Capture at the (-2/-3) level of Ta on a cation's site, in several hosts", "what_changes": "the host", "about": "These values are gathered from the members' own records, and the series may have further members that aren't given here. A pair of members is compared in the methods that have both. The methods disagree on it if two put it in opposite orders, each by more than any stated margin, and it's otherwise too close to tell if one is within that margin. Signs are counted likewise. A percentage is null where the mean size is within the margin. Agreement between methods doesn't show that they're right.", "quantities": [{"quantity": "the level above the valence band, in eV"}, {"quantity": "the mean of the two charges' relaxation energies, in eV", "methods_and_checks": ["DFT, in supercells of 120 to 224 sites, with the screened hybrid HSE06, r²SCAN with 1/ε∞ of exact exchange (DD-r²SCAN), the middle-range hybrid HISS and plain r²SCAN. Each has its own band edges and its own curves, along the line between the two charges' minima. A small v is a vacancy. These missed their lab check: 20 in HSE06, mostly in GaN, were too large by 0.17 eV on average (53% of their mean), as an offset and not a factor, though changes within a host were good to 28%."], "members": [{"member": "Ta_Hf in Hf₀.₅Zr₀.₅O₂ in hafnia's polar orthorhombic form, with Hf and Zr in alternate (001) planes", "note": "-2 is never the stable charge. Its own record has further notes.", "HSE06": 1.13, "DD-r²SCAN": 1.17, "HISS": 1.28, "r²SCAN": 0.98}, {"member": "Ta_Si in β-Si₃N₄", "note": "Its own record has further notes.", "HSE06": 1.48, "DD-r²SCAN": 1.58, "HISS": 1.6, "r²SCAN": 1.43}, {"member": "Ta_Hf in polar orthorhombic HfO₂", "note": "-2 is never the stable charge. Its own record has further notes.", "HSE06": 1.17, "DD-r²SCAN": 1.22, "HISS": 1.3, "r²SCAN": 1.05}], "agreement": {"margin": 0.03, "all methods": {"on_each_member's_sign": {"agree": 3, "disagree": 0}, "on_each_pair's_order": {"agree": 2, "disagree": 0}}, "DD-r²SCAN against HSE06": {"on_each_member's_sign": {"agree": 3, "disagree": 0}, "on_each_pair's_order": {"agree": 3, "disagree": 0}, "mean_difference": 0.0633, "mean_absolute_difference_as_percent_of_the_mean_size": 5.0, "mean_absolute_difference_in_changes_between_members_as_percent_of_their_mean_size": 17.1}, "HISS against HSE06": {"on_each_member's_sign": {"agree": 3, "disagree": 0}, "on_each_pair's_order": {"agree": 2, "disagree": 0}, "mean_difference": 0.133, "mean_absolute_difference_as_percent_of_the_mean_size": 10.6, "mean_absolute_difference_in_changes_between_members_as_percent_of_their_mean_size": 8.6}, "r²SCAN against HSE06": {"on_each_member's_sign": {"agree": 3, "disagree": 0}, "on_each_pair's_order": {"agree": 3, "disagree": 0}, "mean_difference": -0.107, "mean_absolute_difference_as_percent_of_the_mean_size": 8.5, "mean_absolute_difference_in_changes_between_members_as_percent_of_their_mean_size": 28.6}}}, {"quantity": "the classical barrier to capturing an electron, in eV, where the level is in the gap and the curves give one under 2.5", "methods_and_checks": ["DFT, in supercells of 120 to 224 sites, with the screened hybrid HSE06, r²SCAN with 1/ε∞ of exact exchange (DD-r²SCAN), the middle-range hybrid HISS and plain r²SCAN. Each has its own band edges and its own curves, along the line between the two charges' minima. A small v is a vacancy. These missed their lab check: half of 16 in HSE06 were 0.12 to 2.3 eV where the measured activation energy is under 0.09, so a high one doesn't show that the real capture is slow."], "members": [{"member": "Ta_Hf in Hf₀.₅Zr₀.₅O₂ in hafnia's polar orthorhombic form, with Hf and Zr in alternate (001) planes", "note": "-2 is never the stable charge. Its own record has further notes. HSE06's rests on an extended curve.", "DD-r²SCAN": 0.08}, {"member": "Ta_Si in β-Si₃N₄", "note": "Its own record has further notes."}, {"member": "Ta_Hf in polar orthorhombic HfO₂", "note": "-2 is never the stable charge. Its own record has further notes.", "HSE06": 0.06, "DD-r²SCAN": 0.01, "HISS": 0.07}]}]}